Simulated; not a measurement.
{"formula": "Ba8Pd4Sc3O18", "space_group": "Pm-3m", "property": "relaxed structure and formation energy", "method": {"name": "r²SCAN", "program": "dft", "known_error": "On oxides and halides in our tests, it missed measured formation enthalpies by 0.07 eV per atom and volumes by 1% on average. Its competing phases and elements may have used any of our builds. Put on one zero, their energies agreed within 0.13 meV per atom in nine of ten, but about one magnetic run in fifty ended in another state."}, "notes": ["A learned potential took the relaxation's first steps, and DFT finished it. No distortion of lower symmetry was looked for, except any that an order of spins or orbitals brings, so the crystal may be unstable against one.", "The hull is built from a list of measured and predicted phases of these elements, in the same method. Most of those were relaxed by a learned potential and then loosely by DFT, which in a few left the potential's cell as it was.", "In our tests the cohesive energies of 22 transition metals missed by 0.4 eV per atom on average, and a compound carries its elements' errors in proportion.", "The states at the Fermi level are averaged over about 0.1 eV.", "A label such as Pd1 counts that element's sites, in the structure's order.", "The formation energy is relative to bcc Ba, fcc Pd (ferromagnetic in r²SCAN, unlike the real metal; the moments lower that metal by about 10 meV per Pd atom), hcp Sc (ferromagnetic in r²SCAN, unlike the real metal; the moments lower that metal by about 40 meV per Sc atom) and O₂ molecules.", "Our list of phases has no other structure of this formula, so none was compared.", "Without a U, r²SCAN can turn an insulating oxide or halide with moments into a metal.", "r²SCAN can give a metal moments that are too large, or that the real one lacks, and can choose the wrong order."], "structure": {"cell": {"a": 8.175}, "sites": [["Ba", "8g", 0.2376, 0.2376, 0.2376], ["Pd", "1a", 0, 0, 0], ["Pd", "3c", 0, 0.5, 0.5], ["Sc", "3d", 0.5, 0, 0], ["O", "6e", 0.2437, 0, 0], ["O", "12h", 0.2551, 0.5, 0]], "relaxed_in": "r²SCAN", "before_relaxation": {"source": "a guess, made by putting other elements into another crystal's structure, and relaxing or resizing it with learned potentials", "space_group": "Pm-3m", "cell": {"a": 8.158}, "sites": [["Ba", "8g", 0.2386, 0.2386, 0.2386], ["Pd", "1a", 0, 0, 0], ["Pd", "3c", 0, 0.5, 0.5], ["Sc", "3d", 0.5, 0, 0], ["O", "6e", 0.2436, 0, 0], ["O", "12h", 0.2546, 0.5, 0]]}}, "values": {"formation_energy_eV_per_atom": -2.522, "energy_above_hull_meV_per_atom": 11, "cohesive_energy_eV_per_atom": 5.43, "band_gap_eV": 0.0, "states_at_fermi_level_per_eV_per_atom": 0.31, "unenhanced_sommerfeld_coefficient_mJ_per_K2_per_mol_of_atoms": 0.73, "density_g_per_cm3": 5.92, "volume_Å3_per_atom": 16.56, "magnetic_order": "ferromagnetic", "kind_of_order_is_decided_in_this_method": true, "net_moment_μB_per_formula_unit": 1.0, "dimensions_of_bonding": 3, "is_polar": false, "nearest_neighbours_Å": {"Pd–O": 1.99, "Sc–O": 2.09, "Ba–O": 2.75}, "neighbours": {"Ba": "9 O (3 at 2.75 and 6 at 2.90 Å)", "Pd1": "6 O at 1.99 Å [PdO₆ octahedron]", "Pd2": "4 O at 2.00 Å [PdO₄ square]", "Sc": "6 O at 2.09 Å [ScO₆ octahedron]", "O1": "1 Pd at 1.99 Å, 1 Sc at 2.09 Å (Pd–O–Sc 180°) and 4 Ba at 2.75 Å", "O2": "1 Pd at 2.00 Å, 1 Sc at 2.09 Å (Pd–O–Sc 180°) and 4 Ba at 2.90 Å"}, "shortest_distances_of_other_pairs_Å": {"Ba–Pd": 3.36, "Ba–Sc": 3.49, "Ba–Ba": 3.89}, "lowest_mixture_of_other_formulas": [{"formula": "Ba4Pd3O9", "space_group": "P1", "share_of_atoms": 0.364, "formation_energy_eV_per_atom": -1.891, "structure_is_by_analogy": true}, {"formula": "Ba3Sc4O9", "space_group": "R-3", "share_of_atoms": 0.364, "formation_energy_eV_per_atom": -3.522, "structure_is_by_analogy": true}, {"formula": "Ba2PdO3", "space_group": "Immm", "share_of_atoms": 0.182, "formation_energy_eV_per_atom": -2.196, "structure_is_from": "the Materials Project"}, {"formula": "BaPdO2", "space_group": "Pnma", "share_of_atoms": 0.091, "formation_energy_eV_per_atom": -1.825, "structure_is_from": "our own calculations"}], "energy_above_that_mixture_meV_per_atom": 11}, "notes_on_the_results": {"notes": ["Through its 9 O, Ba shares faces with 3 Ba, 1 Pd and 3 Sc, edges with 3 Ba and 3 Pd, and corners with 9 Ba. Through its 6 O, Pd1 shares faces with 8 Ba, and corners with 6 Sc. Through its 4 O, Pd2 shares edges with 8 Ba, and corners with 4 Sc. Through its 6 O, Sc shares faces with 8 Ba, and corners with 6 Pd.", "The relaxed crystal is itself among the listed phases, one built by analogy with a form of Ba₈Pt₄Sc₃O₁₈.", "Its Fermi level lies about 0.1 eV below a gap of about 1.0 eV, with 1 hole between them for every 33 atoms."]}, "run_times": {"relaxation_and_ground_state": ["The learned potential PET-MAD, first guess at the structure, which DFT may not use (33 atoms): 18 s on 4 vCPUs (AMD EPYC).", "r²SCAN single point, 2 runs (33 atoms): 18 s (54 k-points, light settings) and 20 s (3×3×3 k-mesh, spin-polarised) on 4 vCPUs (AMD EPYC).", "r²SCAN single point, 7 runs: from 12 s (33 atoms, 54 k-points, spin-polarised, light settings) to 86 s (66 atoms, 32 k-points, spin-polarised, light settings) on 16 vCPUs (AMD EPYC), summing to 3.2 min.", "r²SCAN relaxation (33 atoms, 5×5×5 k-mesh, spin-polarised, 4 steps): 26 s on 16 vCPUs (AMD EPYC).", "r²SCAN single point with band energies, 3 runs (33 atoms, 256 k-points, spin-polarised): from 32 s (bands at 12 k-points) to 41 s (bands at 36 k-points) on 16 vCPUs (AMD EPYC), summing to 1.8 min.", "Together these used 89 vCPU-minutes."]}}